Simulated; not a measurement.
{"formula": "Ba8PtGa2", "space_group": "C2/m", "property": "magnetic ground state among collinear orders", "method": {"name": "r²SCAN+rVV10", "program": "dft", "known_error": "On metals with no moment on V to Ni or in an f shell in our tests, it told rightly whether a magnet has a net moment or is an antiferromagnet in 4 of 7, gave moments to 7 of 18 that have no magnetic order, and made weak magnets' moments several times too large. Its competing phases and elements may have used any of our builds. Put on one zero, their energies agreed within 0.13 meV per atom in nine of ten, but about one magnetic run in fifty ended in another state."}, "notes": ["The moments are spins alone, and a site's is that within a sphere whose radius is about 0.4 of its atom's shortest bond.", "A label such as Ba1 counts that element's sites, in the structure's order.", "The values with spin–orbit coupling rest on a further run, with no atom moved and the spins started along c. All the others leave it out.", "r²SCAN+rVV10 can give a metal moments that are too large, or that the real one lacks, and can choose the wrong order."], "caution": "Some of these results are doubtful; see the notes after them.", "values": {"magnetic_order": "ferrimagnetic", "kind_of_order_is_decided_in_this_method": false, "net_moment_μB_per_formula_unit": 0.51, "magnetisation_T": 0.011, "site_moments_μB": {"Ba1": [0.04, 0.01], "Ba4": [0.03, -0.03], "Ga": [0.19, -0.13]}, "spin_polarisation_at_fermi_level_percent": -6, "with_spin_orbit": {"sizes_of_spin_moments_μB": {"Ga": 0.18}, "net_spin_moment_μB_per_formula_unit": 0.55}, "without_it_on_the_same_k_points": {"sizes_of_spin_moments_μB": {"Ga": 0.18}, "net_spin_moment_μB_per_formula_unit": 0.54}, "list_of_orders": [{"order": "parallel spins on Ga with the smaller Ga opposed", "energy_meV_per_magnetic_atom": -27}, {"order": "weak moments", "energy_meV_per_magnetic_atom": -16.4}, {"order": "parallel spins", "energy_meV_per_magnetic_atom": -15.9}, {"order": "parallel spins (0.1 μB on Ga)", "energy_meV_per_magnetic_atom": 0}, {"order": "spins opposed in all of the Ga–Ga pairs at 4.52 Å, half at 7.05 Å, half at 7.14 Å and all at 9.16 Å", "energy_meV_per_magnetic_atom": 5.0}]}, "structure": {"cell": {"a": 25.894, "b": 4.523, "c": 9.093, "beta": 91.11}, "sites": [["Ba", "4i", 0.1173, 0, 0.5176], ["Ba", "4i", 0.12, 0, 0.9938], ["Ba", "4i", 0.2507, 0, 0.2592], ["Ba", "4i", 0.4874, 0, 0.7674], ["Pt", "2a", 0, 0, 0], ["Ga", "4i", 0.3472, 0, 0.7361]], "relaxed_in": "r²SCAN+rVV10", "starting_structure": "a calculated one from the Alexandria database"}, "ground_state": {"method": "r²SCAN+rVV10", "program": "dft", "energy_above_hull_meV_per_atom": 42}, "notes_on_the_results": {"notes": ["By their coarse meshes of k-points, the list's energies can be several meV off.", "The polarisation is averaged over about 0.1 eV, and is negative since it favours the minority spin.", "The magnetic order is undecided, since a rougher run with opposed spins, which are slight within the atomic spheres, ended near or below parallel spins and wasn't followed up. The values are for the lowest of the other states. Spins are parallel out to 4.52 Å, and opposed in all of the Ga–Ga pairs at 6.93 Å and in all at 7.38 Å.", "This is the lowest state, but for one that is told of below, found from 11 collinear starts. The list's distances and energies, per Ga, are from rougher runs with fewer k-points, on the structure relaxed from parallel spins. With the two compared states relaxed and with the full k-points, the best other state whose large spins aren't parallel (spins opposed in none of the pairs at 4.52 Å, none at 7.05 Å, all at 7.14 Å and all at 9.16 Å) lies 9.9 meV per Ga higher. The list leaves out further states, from +8.3 up. One rougher run, whose opposed spins are slight within the atomic spheres, ended 14.0 meV per Ga below parallel spins, and isn't counted among the other states. So parallel spins may lead by less or not at all.", "In its magnetic order, a distortion shifts atoms by up to 0.02 Å, which is averaged out in the structure that is given."]}}